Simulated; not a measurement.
{"formula": "Sr2BiVO6", "space_group": "Cmc2_1", "property": "Seebeck coefficient against doping and temperature", "of": {"carriers": "holes"}, "method": {"name": "Boltzmann equation at a constant relaxation time, on r²SCAN's bands with spin–orbit coupling", "program": "The DFT code and BoltzTraP2 26.3.1", "known_error": "In our only tests with gaps over 1 eV in r²SCAN, on three oxides and TiCoSb, whose gaps reach 2.2 eV, it fell short of all 14 measured coefficients, typically by a third."}, "notes": ["BoltzTraP2 interpolated the bands from 157 k-points that symmetry leaves distinct, and misses further points near the edges by about 1 meV.", "Each mass is that of one parabolic band with as many holes and the same conductivity or Seebeck coefficient.", "While one sign of carrier conducts, the coefficient depends on how the relaxation time changes with energy, and not on its length. The second set of values has scattering in proportion to the density of states, which in doped crystals missed measurements by more, nearly always falling short, and sometimes had the wrong sign.", "The highest power factor is sought among the dopings of 10¹⁷ to 10²¹ per cm³ that give the coefficient the carriers' own sign, and leave the Fermi level within 0.5 eV of the gap.", "Doping only moves the Fermi level in the static crystal's bands, which is crude at 10²¹ per cm³. Phonon drag and polarons are left out, and whether the crystal can be so doped or so heated isn't calculated.", "The remaining notes are on the crystal's structure and ground state.", "With spin–orbit coupling a gap in r²SCAN is usually too narrow, so it needn't be nearer the real one than the gap without."], "caution": "Some of these results are doubtful; see the notes after them.", "values": {"net_doping_per_cm3": [1e+18, 1e+19, 1e+20, 1e+21], "seebeck_coefficient_microvolt_per_K": {"300 K": [710, 511, 312, 110], "600 K": [752, 553, 354, 151], "900 K": [774, 575, 376, 173]}, "seebeck_coefficient_with_scattering_by_density_of_states_microvolt_per_K": {"300 K": [732, 533, 336, 147], "600 K": [796, 597, 399, 197], "900 K": [820, 621, 422, 217]}, "seebeck_coefficient_by_axis_microvolt_per_K": {"a": {"300 K": [664, 465, 264, 34], "600 K": [679, 480, 279, 54], "900 K": [691, 492, 292, 74]}, "b": {"300 K": [664, 465, 264, 31], "600 K": [677, 478, 277, 50], "900 K": [689, 491, 290, 72]}, "c": {"300 K": [717, 518, 320, 118], "600 K": [758, 560, 361, 156], "900 K": [779, 580, 381, 177]}}, "conductivity_over_relaxation_time_1e18_per_ohm_m_s": {"300 K": [0.0059, 0.059, 0.59, 5.6], "600 K": [0.0055, 0.055, 0.55, 5.4], "900 K": [0.0054, 0.054, 0.54, 5.3]}, "conductivity_over_relaxation_time_by_axis_1e18_per_ohm_m_s": {"a": {"300 K": [0.00077, 0.0076, 0.074, 0.48], "600 K": [0.00044, 0.0044, 0.043, 0.28], "900 K": [0.0003, 0.003, 0.029, 0.2]}, "b": {"300 K": [0.0016, 0.016, 0.16, 1.0], "600 K": [0.00094, 0.0094, 0.09, 0.59], "900 K": [0.00063, 0.0063, 0.06, 0.41]}, "c": {"300 K": [0.015, 0.15, 1.5, 15], "600 K": [0.015, 0.15, 1.5, 15], "900 K": [0.015, 0.15, 1.5, 15]}}, "fermi_level_below_the_valence_band_top_eV": {"300 K": [-0.16, -0.1, -0.04, 0.04], "600 K": [-0.36, -0.24, -0.12, 0.03], "900 K": [-0.56, -0.39, -0.2, 0.01]}, "conductivity_mass_in_electron_masses": {"300 K": [4.8, 4.8, 4.8, 5.1], "600 K": [5.1, 5.1, 5.1, 5.2], "900 K": [5.2, 5.2, 5.2, 5.3]}, "seebeck_mass_in_electron_masses": {"300 K": [5.3, 5.3, 5.2, 4.1], "600 K": [3.7, 3.7, 3.6, 3.1], "900 K": [2.9, 2.9, 2.9, 2.5]}, "highest_power_factor_over_relaxation_time_1e10_W_per_m_K2_s": {"300 K": 8.5, "600 K": 13, "900 K": 16}, "doping_at_that_power_factor_per_cm3": {"300 K": 4e+20, "600 K": 7e+20, "900 K": 9e+20}, "seebeck_coefficient_at_that_power_factor_microvolt_per_K": {"300 K": 181, "600 K": 182, "900 K": 183}, "gap_of_these_bands_eV": 3.18}, "structure": {"cell": {"a": 9.411, "b": 12.299, "c": 5.716}, "sites": [["Sr", "8b", 0.1968, 0.1094, 0], ["Bi", "4a", 0, 0.4164, 0.0179], ["V", "4a", 0, 0.1846, 0.4513], ["O", "4a", 0, 0.0552, 0.336], ["O", "4a", 0, 0.1874, 0.7507], ["O", "8b", 0.1431, 0.4951, 0.7572], ["O", "8b", 0.1475, 0.2456, 0.3352]], "relaxed_in": "r²SCAN", "starting_structure": "a calculated one from the Open Quantum Materials Database"}, "ground_state": {"method": "r²SCAN", "program": "dft", "energy_above_hull_meV_per_atom": 0, "magnetic_order": "none"}, "notes_on_the_results": {"notes": ["The bands have a gap of 3.18 eV, against a gap of 3.35 eV without spin–orbit coupling.", "Within 0.3 eV of their top, the valence bands have maxima at the zone-boundary point k = (0, 1, 0) (one valley). Here k is in the reciprocal axes of the conventional cell. Valleys with a barrier of under 15 meV between them count as one.", "The values without an axis are for grains of all orientations side by side. It can conduct under 5% as well along a and along b as it does at best, so the coefficient there is of little use.", "The remaining notes are on the crystal's structure and ground state.", "Without spin–orbit coupling, a wide gap in r²SCAN of an oxide of Bi is typically within about 10% of the measured edge of absorption."]}, "run_times": {"this_property": ["r²SCAN+SOC single point with band energies, 3 runs (20 atoms, 32 k-points): from 36 s (bands at 27 k-points) to 1.7 min (bands at 109 k-points) on 16 vCPUs (AMD EPYC), summing to 2.9 min.", "BoltzTraP2, band interpolation and Boltzmann transport (20 atoms, 26 bands, 157 irreducible k-points): 7 s on 4 vCPUs (AMD EPYC).", "BoltzTraP2, band interpolation and search for valleys (20 atoms, 26 bands, 157 irreducible k-points): 2 s on 4 vCPUs (AMD EPYC).", "Together these used 47 vCPU-minutes."]}}